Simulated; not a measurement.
{"formula": "Ba2Ca2BiPO", "space_group": "I4mm", "property": "infrared spectrum", "method": {"name": "r²SCAN+rVV10, from the harmonic vibrations at Γ and the Born charges, with the response to a field in r²SCAN", "program": "dft", "known_error": "In our tests of r²SCAN on 200 measured infrared and Raman lines of 41 crystals, half of the frequencies were within 1.6% and nine in ten within 7%, soft ones worst, but no intensity was compared with a measurement."}, "notes": ["By symmetry, the optical modes are B1, seen in Raman spectra alone; and 5A1 + 6E, seen in both Raman and infrared spectra.", "Only a few kinds of bond are examined in naming a mode's motion, so it may also stretch others.", "The lines are at their harmonic, transverse frequencies. Stability away from Γ wasn't calculated. Intensities are areas, averaged over directions and for a mole of the formula as it's written. A relative one has the largest as 100, and is null where symmetry forbids the line. Brackets give the direction of the field that is absorbed. Only the main shares of the kinetic energy are given.", "The remaining notes are on the crystal's structure and ground state.", "The ground state's two gaps alone don't show whether spin–orbit coupling has inverted the bands.", "Without spin–orbit coupling, the gap in r²SCAN+rVV10 of a compound of Pb, Bi or Po can be far wider than the real one, as it is in PbTe and Bi₂Te₃.", "With spin–orbit coupling a gap in r²SCAN+rVV10 is usually too narrow, unless the bands are inverted, so it needn't be nearer the real one than the gap without."], "caution": "Some of these results are doubtful; see the notes after them.", "values": {"infrared_active_lines": 11, "strongest_line_cm-1": 158, "its_intensity_km_per_mol": 1382, "total_intensity_km_per_mol": 4162, "highest_polar_longitudinal_frequency_cm-1": 355, "lines": [{"frequency_cm-1": 58, "symmetry": "E (⊥ c)", "relative_intensity": 4, "raman_active": true, "kinetic_energy": "Ba 70%, Bi 28%"}, {"frequency_cm-1": 67, "symmetry": "A1 (∥ c)", "relative_intensity": 9, "raman_active": true, "kinetic_energy": "Ba 78%"}, {"frequency_cm-1": 97, "symmetry": "A1 (∥ c)", "relative_intensity": 3, "raman_active": true, "kinetic_energy": "Ba 48%, Bi 46%"}, {"frequency_cm-1": 98, "symmetry": "E (⊥ c)", "relative_intensity": 12, "raman_active": true, "kinetic_energy": "Ba 45%, Ca 37%"}, {"frequency_cm-1": 109, "symmetry": "E (⊥ c)", "relative_intensity": 3, "raman_active": true, "kinetic_energy": "Ba 39%, Bi 36%, Ca 16%"}, {"frequency_cm-1": 148, "symmetry": "B1", "relative_intensity": null, "raman_active": true, "kinetic_energy": "Ca 100%"}, {"frequency_cm-1": 158, "symmetry": "E (⊥ c)", "relative_intensity": 100, "raman_active": true, "kinetic_energy": "P 72%, Ca 27%"}, {"frequency_cm-1": 170, "symmetry": "A1 (∥ c)", "relative_intensity": 7, "raman_active": true, "kinetic_energy": "Ca 38%, Ba 27%, O 17%"}, {"frequency_cm-1": 196, "symmetry": "A1 (∥ c)", "relative_intensity": 20, "raman_active": true, "kinetic_energy": "P 79%"}, {"frequency_cm-1": 235, "symmetry": "E (⊥ c)", "relative_intensity": 0, "raman_active": true, "kinetic_energy": "Ca 98%"}, {"frequency_cm-1": 293, "symmetry": "E (⊥ c)", "relative_intensity": 94, "raman_active": true, "kinetic_energy": "O 91%", "motion": "stretches Ca–O"}, {"frequency_cm-1": 308, "symmetry": "A1 (∥ c)", "relative_intensity": 49, "raman_active": true, "kinetic_energy": "O 69%, Ca 29%"}]}, "structure": {"cell": {"a": 4.769, "c": 17.398}, "sites": [["Ba", "2a", 0, 0, 0], ["Ba", "2a", 0, 0, 0.3401], ["Ca", "4b", 0, 0.5, 0.1563], ["Bi", "2a", 0, 0, 0.7905], ["P", "2a", 0, 0, 0.5407], ["O", "2a", 0, 0, 0.1526]], "relaxed_in": "r²SCAN+rVV10", "starting_structure": "a calculated one from the Open Quantum Materials Database"}, "ground_state": {"method": "r²SCAN+rVV10", "program": "dft", "energy_above_hull_meV_per_atom": 21, "magnetic_order": "none"}, "notes_on_the_results": {"notes": ["The second strongest line, at 293 cm⁻¹, is 94% as strong as the strongest, so a small error could make them change places.", "The Born charges, as means over directions and each element's atoms, are 2.61 for Ba, 2.26 for Ca, −3.11 for Bi, −3.50 for P and −3.14 for O.", "Spin–orbit coupling more than halves the gap in r²SCAN+rVV10, so these values, which leave it out, may be far off."]}, "run_times": {"this_property": ["r²SCAN+rVV10 finite-difference Γ-point phonons with their ground state (7 atoms, 243 k-points): 1.9 min on 16 vCPUs (Intel Xeon).", "r²SCAN DFPT permittivity and Born charges with their ground state (7 atoms, 243 k-points, further k-points of its own for the field's response): 54 s on 16 vCPUs (Intel Xeon).", "Together these used 44 vCPU-minutes."]}}